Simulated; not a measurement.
{"series": "Binding of C₂H₂N₃⁻, to give Cu(I) with n × 1,2,4-triazole, at a net charge of +1 − n", "what_changes": "the number of ligands, n", "about": "These values are gathered from the members' own records, and the series may have further members that aren't given here. A pair of members is compared in the methods that have both. The methods disagree on it if two put it in opposite orders, each by more than any stated margin, and it's otherwise too close to tell if one is within that margin. Signs are counted likewise. A percentage is null where the mean size is within the margin. Agreement between methods doesn't show that they're right.", "quantities": [{"quantity": "log₁₀ K of binding, with 12 outer waters", "methods_and_checks": ["Single points in def2-TZVPD and SMD water, with any CCSD(T) in a local approximation (DLPNO) and near its basis limit, on B3LYP-D4's structures and vibrations of the lowest forms that a learned potential proposed, at 25 °C. Any CCSD(T) has ωB97M-V's outer waters. All methods share their arrangements, which scatter by about 6 kJ/mol a solute, so small differences between members may be chance. Against 553 binding constants that were measured, or follow from measured constants, ωB97M-V's values with 12 outer waters were 2.5 powers of ten off on average (50% of their mean size), with a mean error of +1.8. The other methods' average misses were: PBE0-D3(BJ) 3.3, r²SCAN-D4 2.9, CCSD(T) 2.5 (on 131). Between like-charged cases that differ only in the ion or the ligand, the 2741 changes were off by 67% of their measured mean size, and 92% of the 1754 of a power of ten or more had the right sign. Within one oxidation state, the 2708 changes were off by 67% of their measured mean size, and 92% of the 1736 of a power of ten or more had the right sign. The check of ωB97M-V, whose marks were 2 powers of ten, 50% and 85%, was missed."], "members": [{"member": "n = 1", "note": "[Cu(H₂O)₄]⁺ + C₂H₂N₃⁻ ⇌ [Cu(C₂H₃N₃)(OH)] + 3 H₂O.", "ωB97M-V": 5.4, "PBE0-D3(BJ)": 7.4, "r²SCAN-D4": 8.4, "CCSD(T)": 10.1}, {"member": "n = 2", "note": "[Cu(C₂H₃N₃)(OH)] + C₂H₂N₃⁻ ⇌ [Cu(C₂H₂N₃)₂]⁻ + H₂O.", "ωB97M-V": 9.7, "PBE0-D3(BJ)": 10.3, "r²SCAN-D4": 9.4, "CCSD(T)": 10.1}], "agreement": {"margin": 0.5, "all methods": {"on_each_member's_sign": {"agree": 2, "disagree": 0}, "on_each_pair's_order": {"agree": 0, "disagree": 0, "too_close_to_tell": 1}}, "PBE0-D3(BJ) against ωB97M-V": {"on_each_member's_sign": {"agree": 2, "disagree": 0}, "on_each_pair's_order": {"agree": 1, "disagree": 0}, "mean_difference": 1.3, "mean_absolute_difference_as_percent_of_the_mean_size": 17.2, "mean_absolute_difference_in_changes_between_members_as_percent_of_their_mean_size": 32.6}, "r²SCAN-D4 against ωB97M-V": {"on_each_member's_sign": {"agree": 2, "disagree": 0}, "on_each_pair's_order": {"agree": 1, "disagree": 0}, "mean_difference": 1.35, "mean_absolute_difference_as_percent_of_the_mean_size": 21.9, "mean_absolute_difference_in_changes_between_members_as_percent_of_their_mean_size": 76.7}, "CCSD(T) against ωB97M-V": {"on_each_member's_sign": {"agree": 2, "disagree": 0}, "on_each_pair's_order": {"agree": 0, "disagree": 0, "too_close_to_tell": 1}, "mean_difference": 2.55, "mean_absolute_difference_as_percent_of_the_mean_size": 33.8, "mean_absolute_difference_in_changes_between_members_as_percent_of_their_mean_size": 100.0}}}, {"quantity": "log₁₀ K of binding, with no outer waters", "methods_and_checks": ["Single points in def2-TZVPD and SMD water, with any CCSD(T) in a local approximation (DLPNO) and near its basis limit, on B3LYP-D4's structures and vibrations of the lowest forms that a learned potential proposed, at 25 °C. Each species' form was chosen by ωB97M-V, allowing for outer waters, and so needn't be its lowest without them, or in another method. Against 553 binding constants that were measured, or follow from measured constants, ωB97M-V's values with no outer waters were 9.3 powers of ten off on average (185% of their mean size), with a mean error of +9.3. The other methods' average misses were: PBE0-D3(BJ) 10.0, r²SCAN-D4 10.1, LC-ωPBE-D3(BJ) 10.4, CCSD(T) 9.1 (on 188). Between like-charged cases that differ only in the ion or the ligand, the 2741 changes were off by 121% of their measured mean size, and 93% of the 1754 of a power of ten or more had the right sign. Within one oxidation state, the 2708 changes were off by 120% of their measured mean size, and 93% of the 1736 of a power of ten or more had the right sign. The check of ωB97M-V, whose marks were 2 powers of ten, 50% and 85%, was missed."], "members": [{"member": "n = 1", "note": "[Cu(H₂O)₄]⁺ + C₂H₂N₃⁻ ⇌ [Cu(C₂H₃N₃)(OH)] + 3 H₂O.", "ωB97M-V": 12.5, "PBE0-D3(BJ)": 14.7, "r²SCAN-D4": 15.9, "LC-ωPBE-D3(BJ)": 16.4, "CCSD(T)": 17.2}, {"member": "n = 2", "note": "[Cu(C₂H₃N₃)(OH)] + C₂H₂N₃⁻ ⇌ [Cu(C₂H₂N₃)₂]⁻ + H₂O.", "ωB97M-V": 10.7, "PBE0-D3(BJ)": 11.3, "r²SCAN-D4": 11.0, "LC-ωPBE-D3(BJ)": 10.7, "CCSD(T)": 11.2}], "agreement": {"margin": 0.5, "all methods": {"on_each_member's_sign": {"agree": 2, "disagree": 0}, "on_each_pair's_order": {"agree": 1, "disagree": 0}}, "PBE0-D3(BJ) against ωB97M-V": {"on_each_member's_sign": {"agree": 2, "disagree": 0}, "on_each_pair's_order": {"agree": 1, "disagree": 0}, "mean_difference": 1.4, "mean_absolute_difference_as_percent_of_the_mean_size": 12.1, "mean_absolute_difference_in_changes_between_members_as_percent_of_their_mean_size": 88.9}, "r²SCAN-D4 against ωB97M-V": {"on_each_member's_sign": {"agree": 2, "disagree": 0}, "on_each_pair's_order": {"agree": 1, "disagree": 0}, "mean_difference": 1.85, "mean_absolute_difference_as_percent_of_the_mean_size": 15.9, "mean_absolute_difference_in_changes_between_members_as_percent_of_their_mean_size": 172.2}, "LC-ωPBE-D3(BJ) against ωB97M-V": {"on_each_member's_sign": {"agree": 2, "disagree": 0}, "on_each_pair's_order": {"agree": 1, "disagree": 0}, "mean_difference": 1.95, "mean_absolute_difference_as_percent_of_the_mean_size": 16.8, "mean_absolute_difference_in_changes_between_members_as_percent_of_their_mean_size": 216.7}, "CCSD(T) against ωB97M-V": {"on_each_member's_sign": {"agree": 2, "disagree": 0}, "on_each_pair's_order": {"agree": 1, "disagree": 0}, "mean_difference": 2.6, "mean_absolute_difference_as_percent_of_the_mean_size": 22.4, "mean_absolute_difference_in_changes_between_members_as_percent_of_their_mean_size": 233.3}}}, {"quantity": "the product's shortest bond from the centre to that ligand, in Å", "methods_and_checks": ["B3LYP-D4 in C-PCM water, with no outer waters. Each species' form was chosen by ωB97M-V, allowing for outer waters, and so needn't be its lowest without them, or in another method."], "members": [{"member": "n = 1", "note": "In [Cu(C₂H₃N₃)(OH)].", "B3LYP-D4": 1.892}, {"member": "n = 2", "note": "In [Cu(C₂H₂N₃)₂]⁻.", "B3LYP-D4": 1.88}]}]}